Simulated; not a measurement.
{"formula": "SrIr", "space_group": "P6_3/mmc", "property": "electric field gradients and quadrupole couplings", "method": {"name": "r²SCAN+rVV10", "program": "dft", "known_error": "These runs use the DFT code's usual PAW data, as the ground state did."}, "notes": ["The gradients are for atoms at rest. Vzz is the tensor's principal value of largest size. A coupling is the size of eQVzz/h, for the isotope's tabulated quadrupole moment Q (Stone, IAEA, INDC(NDS)-0833, 2021). A site's number counts its element's sites in the structure's order.", "Spin–orbit coupling is left out, which can move the gradients at and beside Ir. In our tests it moved some heavy elements' by next to nothing, and Bi's in Bi₂Se₃ by over half.", "The gradients are those of the magnetic state, whose order, uneven filling of the orbitals or slight distortion can give a site a gradient or an asymmetry that the structure's symmetry forbids. Where it makes a site's atoms differ, the largest is given. An NQR line leaves out the hyperfine field of that order, which would split it.", "The remaining notes are on the crystal's structure and ground state.", "The magnetic orders were compared without spin–orbit coupling, which is strong on Ir, and can change which is lowest.", "r²SCAN+rVV10 can give a metal moments that are too large, or that the real one lacks, and can choose the wrong order."], "caution": "Some of these results are doubtful; see the notes after them.", "structure": {"cell": {"a": 4.31, "c": 16.382}, "sites": [["Sr", "4f", "1/3", "2/3", 0.6264], ["Ir", "2b", 0, 0, 0.25], ["Ir", "2c", "1/3", "2/3", 0.25]], "relaxed_in": "r²SCAN+rVV10", "starting_structure": "a calculated one from the Alexandria database"}, "values": {"sites": {"Sr": {"Vzz_1e21_V_per_m2": -2.51, "asymmetry": 0.0, "isotope": "87Sr", "quadrupole_coupling_size_MHz": 18.5, "highest_NQR_line_MHz": 3.08}, "Ir1": {"Vzz_1e21_V_per_m2": 18.4, "asymmetry": 0.0, "Vzz_axis": "along c", "isotope": "191Ir", "quadrupole_coupling_size_MHz": 364, "highest_NQR_line_MHz": 182}, "Ir2": {"Vzz_1e21_V_per_m2": 18.5, "asymmetry": 0.0, "Vzz_axis": "along c", "isotope": "191Ir", "quadrupole_coupling_size_MHz": 366, "highest_NQR_line_MHz": 183}}}, "ground_state": {"method": "r²SCAN+rVV10", "program": "dft", "energy_above_hull_meV_per_atom": 42, "magnetic_order": "antiferromagnetic"}, "notes_on_the_results": {"notes": ["By Löwdin's projections in the DFT code, Ir1's d orbitals hold 7.95 electrons, and dxy + dx²−y² − (dxz + dyz)/2 − dz² is −0.23, with z along the axis of Vzz; Ir2's d orbitals hold 7.95 electrons, and dxy + dx²−y² − (dxz + dyz)/2 − dz² is −0.23, with z along the axis of Vzz. These counts move charge from anions to cations, so they compare only between sites with like neighbours, and to about 0.03 electron. A positive imbalance makes Vzz more positive, but uneven p orbitals, which aren't counted, often outweigh it.", "The gradient at Ir1 and Ir2 is less sure than the known error says.", "At Sr, a coarser mesh of k-points may change the gradient by up to a quarter, or by 0.04 × 10²¹ V/m² where it is small.", "The remaining notes are on the crystal's structure and ground state.", "The crystal lies 42 meV per atom above another structure of this formula, one built by analogy with a form of CaIr, in space group P6_3/mmc too but with its atoms arranged differently."]}, "run_times": {"this_property": ["r²SCAN+rVV10 single point with electric field gradients (8 atoms, 1,805 k-points, spin-polarised): 3.6 min on 4 vCPUs (Intel Xeon).", "r²SCAN+rVV10 single point with electric field gradients on a coarser k-mesh as a check (8 atoms, 900 k-points, spin-polarised): 3.4 min on 4 vCPUs (Intel Xeon).", "r²SCAN+rVV10 single point (8 atoms, 432 k-points, spin-polarised): 44 s on 16 vCPUs (Intel Xeon).", "Together these used 40 vCPU-minutes."]}}